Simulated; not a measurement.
{"formula": "Ti(HPO3)2", "space_group": "P-3", "property": "Bader charges", "method": {"name": "r²SCAN+U+rVV10 (U = 1.4 eV on Ti), with Bader's analysis of the density", "program": "our DFT code", "known_error": "In our tests on over 100 crystals, our DFT code's and VASP's mean charges of an element differed by 0.01 e in the median, and by about 0.3 e at most, in perchlorates, where our DFT code's match a calculation with all the electrons."}, "notes": ["A Bader charge is not an oxidation state: in a salt it's usually smaller, and in an alloy it also counts how the atoms share the space.", "Our own script averages the atoms' charges, and gives any maximum of the density on a bond between two like atoms of a non-metal or metalloid to those atoms.", "The remaining notes are on the crystal's structure and ground state.", "In our tests on oxides, the gap in r²SCAN with a U missed measured ones by 0.5 eV on average, and was about as often too wide as too narrow."], "values": {"mean_charges_e": {"Ti": 2.53, "H": -0.55, "P": 3.68, "O": -1.46}, "mean_basin_volumes_Å3": {"Ti": 6.7, "H": 8.5, "P": 3.6, "O": 15.7}}, "structure": {"cell": {"a": 5.059, "c": 5.647}, "sites": [["Ti", "1a", 0, 0, 0], ["H", "2d", "1/3", "2/3", 0.523], ["P", "2d", "1/3", "2/3", 0.2762], ["O", "6g", 0.0882, 0.3479, 0.1987]], "relaxed_in": "r²SCAN+U+rVV10 (U = 1.4 eV on Ti)", "starting_structure": "a calculated one from the Alexandria database"}, "ground_state": {"method": "r²SCAN+U+rVV10", "program": "our DFT code", "energy_above_hull_meV_per_atom": 0, "magnetic_order": "none"}, "run_times": {"this_property": ["Our DFT code, r²SCAN+U+rVV10 single point with Bader charges (11 atoms, 375 k-points): 24 s on 4 vCPUs (Intel Xeon)."]}}